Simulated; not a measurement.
{"formula": "AgI", "space_group": "P4/nmm", "property": "lattice thermal conductivity", "of": {"temperature_K": 300}, "method": {"name": "the phonons' Boltzmann equation with three-phonon, four-phonon and isotope scattering, and wave-like tunnelling between branches, on forces from r²SCAN+rVV10", "program": "The DFT code, phono3py 4.13 and FourPhonon 1.3, with our own scripts for the force constants", "known_error": "In our tests near 300 K, some in PBEsol, crystals that were too anharmonic for this method or had imaginary modes came out at 0.3 to 4 times the measured value."}, "notes": ["Wavevectors q are in the reciprocal axes of the conventional cell.", "The values leave out spin–orbit coupling.", "The remaining notes are on the crystal's structure and ground state.", "r²SCAN+rVV10 puts Cu's and Ag's filled d levels too high, so such a compound's gap is typically 1 to 2 eV too narrow, and can close.", "With spin–orbit coupling a gap in r²SCAN+rVV10 is usually too narrow, so it needn't be nearer the real one than the gap without."], "caution": "Some of these results are doubtful; see the notes after them.", "structure": {"origin_choice": 2, "cell": {"a": 4.394, "c": 6.44}, "sites": [["Ag", "2a", 0.75, 0.25, 0], ["I", "2c", 0.25, 0.25, 0.2912]], "relaxed_in": "r²SCAN+rVV10", "starting_structure": "a calculated one from the Materials Project"}, "values": {"conductivity_W_per_m_K": null}, "ground_state": {"method": "r²SCAN+rVV10", "program": "dft", "energy_above_hull_meV_per_atom": 0, "magnetic_order": "none"}, "notes_on_the_results": {"notes": ["The conductivity isn't settled, since in displacements as large as thermal motion's at 300 K the cubic forces are 32.4% of the harmonic ones, and we trust force constants of the lattice at rest only up to 30%. The fitted force constants give no imaginary phonon.", "Its phonons' widths are on average 55.5% of their frequencies, counting none as over 100%, where we trust this perturbation theory only up to 8%. Without four-phonon scattering, whose calculated rates are unsure once they are so high, the mean width would be 26.1%. Much of the heat would pass by tunnelling between modes, which this method overestimates in a crystal of weakly bound layers, chains or molecules. The solution itself came to 0.17 W/(m K), as a mean over directions. That and the figures below may be far off, and count as no values. In our tests, crystals that were too anharmonic mostly came out at 0.4 to 0.9 times their measured conductivities, but CuI at 4 times. The force constants were fitted to the forces in 96 randomly displaced supercells, with Born charges found by perturbation theory with r²SCAN.", "By direction, the solution came to 0.17 W/(m K) in the plane of a and b, and 0.18 along c. The lowest isn't settled, since much of it is tunnelling between modes, which this method overestimates across weakly bound layers or chains.", "The heat capacity is 1.32 MJ/(m³ K). In displacements as large as classical thermal motion's, the cubic forces are 32% of the harmonic ones. The strongest bonds set that figure, which says little of a loosely held atom. Over all the modes, most of which carry little heat, the phonons' widths are on average 55.5% of their frequencies, and would be 26.1% without four-phonon scattering. Four-phonon collisions make 52% of the scattering of those that carry the heat.", "Half of the heat is carried by phonons below 27 cm⁻¹, and nine tenths below 108, in a spectrum that reaches 139. Half is carried by free paths of over 0.31 nm, in modes that hold 4.7% of the heat capacity. Half is carried by phonons that are faster than 0.98 km/s, and half by those that live longer than 0.37 ps. These medians follow whichever modes still carry the heat, so more scattering can raise them.", "By frequency, in steps of 20 cm⁻¹ from zero, the shares of the heat are 38, 19, 3, 4, 19 and 12%, with 5% above 120. By branch, counted from the lowest at each wavevector, the first 6 carry 16, 19, 19, 3, 1 and 4%, and the other 6 together 38%.", "These are the 8 modes with the largest shares of the heat on this mesh of 3,757 wavevectors, each with its number of equivalent wavevectors, its frequency, speed and lifetime, and their joint share: branch 3 at q = (1/17, 0, 0), ×4, 10 cm⁻¹, 2.2 km/s, 3.9 ps, 3.0%; branch 2 at q = (1/17, 1/17, 0), ×4, 8 cm⁻¹, 1.2 km/s, 15 ps, 3.0%; branch 3 at q = (0, 0, 1/13), ×2, 6 cm⁻¹, 1.6 km/s, 17 ps, 2.9%; branch 3 at q = (1/17, 0, 1/13), ×8, 13 cm⁻¹, 2.1 km/s, 1.9 ps, 2.2%; branch 2 at q = (1/17, 1/17, 1/13), ×8, 9 cm⁻¹, 1.2 km/s, 4.7 ps, 1.7%; branch 1 at q = (1/17, 0, 1/13), ×8, 5 cm⁻¹, 0.94 km/s, 6.5 ps, 1.5%; branch 2 at q = (1/17, 0, 0), ×4, 5 cm⁻¹, 1.2 km/s, 4.8 ps, 1.2%; branch 3 at q = (0, 0, 2/13), ×2, 12 cm⁻¹, 1.5 km/s, 8.1 ps, 1.0%. The modes nearest Γ also stand for the longer waves that the mesh misses, so their shares, and those of the lowest frequencies, depend on the mesh. The four-phonon rates are sampled at random, so the lifetime and share of a mode that is scattered mostly that way can be far off.", "It would be 61% higher without four-phonon scattering, the same with one isotope of each element, and the same by relaxation times, which treat every collision as resisting the flow. Tunnelling between modes gives 76% of it, or 0.13 W/(m K), which is left out of the shares of the heat above. In grains of 100 nm, whose walls scatter every phonon, it is 0.17 W/(m K), or 100% as much. That includes 0.13 W/(m K) of tunnelling, which was calculated again with the walls' scattering added to the modes' widths. Of the heat in those grains, tunnelling aside, half is carried below 28 cm⁻¹ and nine tenths below 109, and the lowest three branches carry 53%. Tunnelling isn't calculated again for the mean values without four-phonon scattering and with one isotope of each element, but is held at 0.13 W/(m K).", "By the fitted force constants, the lowest optical mode at Γ is 31 cm⁻¹, moving the atoms mostly perpendicular to c, with 54% of its kinetic energy on Ag and 46% on I; and the lowest mode of the waves that double the cell, at R, is 20 cm⁻¹, moving the atoms mostly perpendicular to c, with 51% of its kinetic energy on Ag and 49% on I. Under 40 cm⁻¹ the fit can be off by tens of cm⁻¹, and can hide a weak instability. A mode can be low because its atoms are heavy, so these shares needn't show which atom is held most loosely.", "At 300 K its phonons are strongly damped. Heat then also shifts their frequencies, which is left out, and can change the value by a third or more.", "A separate calculation of its harmonic spectrum, by frozen waves, found no imaginary mode at its own wavevectors."]}, "run_times": {"this_property": ["Drawing of randomly displaced supercells: 1 s on 4 vCPUs (Intel Xeon).", "r²SCAN+rVV10 single point, 66 runs: from 6 s (20 atoms, 16 k-points) to 44 s (32 atoms, 3×3×3 k-mesh) on 16 vCPUs, summing to 16 min.", "r²SCAN+rVV10 single point, 34 runs: from 10 s (16 atoms, 12 k-points) to 35 s (20 atoms, 12 k-points) on 4 vCPUs, summing to 13 min.", "r²SCAN DFPT permittivity and Born charges with their ground state (4 atoms, 108 k-points, further k-points of its own for the field's response): 62 s on 4 vCPUs (Intel Xeon).", "phono3py and FourPhonon, phonon Boltzmann transport with three-phonon scattering and randomly sampled four-phonon processes, after a fit of force constants to given forces (4 atoms, 3,757 three-phonon q-points): 1.9 min on 16 vCPUs (AMD EPYC).", "Together these used 5.8 vCPU-hours."]}}